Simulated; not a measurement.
{"property": "capture of carriers at a defect's level", "host": "zinc-blende GaP", "formula": "GaP", "space_group": "F-43m", "defect": "O on a site of P next to Zn on a site of Ga", "symbol": "O_P–Zn_Ga", "level": "(-1/-2)", "series": ["Capture at the levels of O_P–Zn_Ga in zinc-blende GaP", "Capture at the (-1/-2) level of O_P in zinc-blende GaP, alone and with a neighbouring defect", "Capture at the (-1/-2) level of Zn_Ga in zinc-blende GaP, alone and with a neighbouring defect"], "method": "Every value is calculated by DFT, and not measured, in our plane-wave PAW DFT code. Each is under its method's name: the screened hybrid HSE06; DD-r²SCAN, which is r²SCAN with a share of 1/ε∞ = 0.107 of unscreened exact exchange; the middle-range hybrid HISS; or plain r²SCAN, whose gap is too narrow. The cell has 216 sites, on r²SCAN's lattice, with one mean-value k-point and smooth cutoffs centred on 510 eV (HSE06 and HISS) and 540 eV (DD-r²SCAN and r²SCAN). Each charge's start came from a search of many sites, shapes and spins in r²SCAN and HSE06, on an earlier build. HSE06 relaxed those starts. To find two states that a downhill path joins, one charge's structure is then given the other charge and relaxed. Each method relaxed both states at those spins, and followed each along the line through the minima, with closed shells kept unpolarised. Lower electronic states were searched for at both minima's structures, and not at the other points. The points take a looser SCF tolerance than the default, which moved a test's energy by under 0.2 meV. Where the carrier leaves its orbital on the defect, the difference of the two curves is extended as a straight line. Levels have Kumagai and Oba's correction (Phys. Rev. B 89, 195205), and count from that method's own band edges. The ions beyond the cell are added, as a second vibration that a point charge displaces, to the relaxation energies, Huang–Rhys factors, light, barriers and cross-sections. Cross-sections follow Alkauskas, Yan and Van de Walle (Phys. Rev. B 90, 075202), on each method's anharmonic curves. All take HSE06's electron–phonon coupling with the bands within 26 meV of the edge, uncorrected for the cell's charge, and a point charge's Sommerfeld factor at HSE06's harmonic mean mass. That analysis is by our own code. There is no spin–orbit coupling, dispersion term, vibrational entropy or narrowing of the gap by vibrations.", "lab_check": {"result": "This kind missed most of the marks that were set before it was compared with measurements. Only its levels passed. The figures are HSE06's, mostly for Si, Ge and GaN, and no gate oxide or silicon nitride was checked.", "levels": "Passed in HSE06 and DD-r²SCAN, and missed in the other two. 55 of 57 were found, and missed by 0.13 eV on average (10% of the gap), and by up to 0.67. DD-r²SCAN's missed by 0.13, HISS's by 0.18 and r²SCAN's by 0.28. Differences within a host missed by 0.14 eV, which is 90% of their mean size, though those over 0.2 eV had the right sign in 93% of pairs. The only three in oxides (Ga₂O₃ and ZnO) were all about 0.4 eV too shallow (34 to 71% of their depth). HSE06's gaps of GaN and AlN are 8% too narrow, and the other hybrids' 5 to 16% too wide. Oxides' gaps may be further off.", "relaxation_energies": "Missed. 20 were too large by 0.17 eV on average (53% of the measured mean), as an offset and not a factor, and the other hybrids' were larger still. In GaN about 0.07 eV of that comes from how the measured ones are defined. Changes within a host were good to 28%, and those over 0.1 eV had the right sign in 96% of pairs. Ten phonon energies were 37% too low, largely as they leave out the ions beyond the cell.", "light": "Missed. All 16 energies were too low, by 0.45 eV on average (17%; DD-r²SCAN's missed by 12% and HISS's by 11%) and by up to 1.3 in ZnO, though changes over 0.2 eV within a host all had the right sign. Ten widths in GaN were within 11% on average, but their order was unreliable.", "cross_sections": "Missed badly. 30 of 44 got a value. The 16 that release under three times their relaxation energy were off by a median factor of 10, and by up to 10⁵. The other 14 were off by a median factor of about 6,000, and by up to 10¹⁰ or more, nearly all too low, as were all 7 at attractive centres.", "barriers": "Missed. The cross-sections' own had a value for only 11, which missed by 0.02 eV on average, or as much as their size. Of the 16 classical barriers on the curves, 8 were under 0.1 eV, and the rest were 0.12 to 2.3 eV. So a high barrier or a small cross-section here doesn't show that the real capture is slow."}, "known_error": "A random sample, of 69 levels of 25 defects, was repeated in HSE06 in a cell about twice as large, at one k-point. In gaps over 2 eV the levels moved by 0.3% of the gap on average, the relaxation energies by 1.5% of their mean and the barriers by 5% of theirs. In narrower gaps those were 1.3%, 7% and 27%, the last mostly in a few cases. Cross-sections typically moved under twofold, but at worst by over 10⁵ (in Ge). By the later, fuller set of those repeats, about one in nine distances between the minima, and one in seven Huang–Rhys factors, moved by 10% or more. Searching 26 crossings in all coordinates changed their barriers by about 20% of their mean, and lowered 5 by over 0.1 eV. In a small cell, VASP's HSE06 repeated 172 sums of the two relaxation energies to 0.3% of their mean in the wider gaps, and to 0.5% in the narrower. In one more it ended in another electronic state, and was 55% higher. A barrier that rests on an extended curve is rough. Searching 61 defects again, with three times the random moves, found a lower state at 7 of their 183 stable charges (4%).", "definitions": "Q is the mass-weighted distance along the straight line from the higher charge's minimum (x = 0) to the lower's (x = 1). A charge's relaxation energy is its energy at the other's structure above its own minimum. Its phonon energy is from the cell's curvature along Q about that minimum, and its Huang–Rhys factor counts the phonons in its relaxation. A barrier on the curves is the least classical energy at which the two states meet, with the carrier at its band's edge. Tunnelling or a crossing off the line can make a real activation energy far lower, and a repulsive centre's field adds to it. Marcus's is (released − λ)²/4λ, for the mean relaxation energy λ, where the two are within twofold. A capture is inverted if it releases more than the final charge's relaxation energy. Light's energies are vertical ones, between the level and that band's edge. They're given where they lie in the gap and both charges keep the carrier on the defect, and don't show that it glows. A width is at half height, for a Gaussian. It takes one vibration along the line for all those in the cell, and so is narrower than they would give wherever soft and stiff ones both take part. A cross-section is for direct capture by many phonons alone, into one final structure, and is the coefficient over √(3kT/m), with the density-of-states mass. It leaves out capture through excited or hydrogen-like states, other vibrations, Auger capture and light, so a real one can be far larger. The carrier is taken to be in its band, though many oxides trap holes by themselves. A host's atom between the sites, with an empty site beside it, has sometimes just swung aside by about 1 Å, with its bonds whole. A small v is a vacancy.", "notes_with_values_in_HSE06_unless_they_name_another_method": ["Some of these results are doubtful; see the notes after them."], "band_gap_eV": {"HSE06": 2.26, "DD-r²SCAN": 2.35, "HISS": 2.54, "r²SCAN": 1.85}, "level_above_valence_band_eV": {"HSE06": 1.91, "DD-r²SCAN": 1.94, "HISS": 2.21, "r²SCAN": 1.61}, "distance_between_the_minima_u½Å": {"HSE06": 8.84, "DD-r²SCAN": 9.17, "HISS": 9.5, "r²SCAN": 8.83}, "longest_move_of_an_atom_Å": {"HSE06": 0.84, "DD-r²SCAN": 0.9, "HISS": 0.96, "r²SCAN": 0.84}, "part_of_each_relaxation_energy_from_ions_beyond_the_cell_eV": 0.02, "states": [{"charge": -1, "net_spin_μB": 1, "structure_in_HSE06": "One Zn lies on a 4-fold site of Ga, with 1 O at 2.13 Å and 3 P at 2.38 to 2.40 Å. One O lies 0.52 Å from a 4-fold site of P, with 2 Ga at 1.92 Å and 1 Zn at 2.13 Å. Those two atoms are 2.13 Å apart.", "relaxation_energy_eV": {"HSE06": 1.21, "DD-r²SCAN": 1.24, "HISS": 1.45, "r²SCAN": 1.11}, "phonon_energy_meV": {"HSE06": 16, "DD-r²SCAN": 17, "HISS": 18, "r²SCAN": 16}, "Huang_Rhys_factor": {"HSE06": 73.0, "DD-r²SCAN": 72.0, "HISS": 79.0, "r²SCAN": 67.0}}, {"charge": -2, "net_spin_μB": 0, "structure_in_HSE06": "One Zn lies on a 4-fold site of Ga, with 1 O at 2.04 Å and 3 P at 2.35 to 2.43 Å. One O lies 0.81 Å from a 4-fold site of P, with 2 Ga at 1.86 to 1.93 Å and 1 Zn at 2.04 Å. Those two atoms are 2.04 Å apart. Of the host's other atoms, these have drawn together: Ga–Ga from 3.86 to 2.59 Å.", "relaxation_energy_eV": {"HSE06": 0.44, "DD-r²SCAN": 0.45, "HISS": 0.5, "r²SCAN": 0.37}, "phonon_energy_meV": {"HSE06": 19, "DD-r²SCAN": 20, "HISS": 21, "r²SCAN": 19}, "Huang_Rhys_factor": {"HSE06": 22.0, "DD-r²SCAN": 22.0, "HISS": 23.0, "r²SCAN": 19.0}}], "electron_capture": {"reaction": "O_P–Zn_Ga(-1) + e⁻ → O_P–Zn_Ga(-2)", "centre": "repulsive", "energy_released_eV": {"HSE06": 0.35, "DD-r²SCAN": 0.42, "HISS": 0.33, "r²SCAN": 0.23}, "barrier_on_the_curves_eV": {"HSE06": 0.03, "DD-r²SCAN": 0.01, "r²SCAN": 0.09}, "absorbed_light_that_frees_the_carrier_eV": {"HSE06": 1.56, "DD-r²SCAN": 1.65, "HISS": 1.78, "r²SCAN": 1.34}, "doubts_on_the_cross_section": "With the coupling at O_P–Zn_Ga(-1) instead, HSE06 gives 3.6e-17 cm².", "direct_multiphonon_cross_section_at_300_K_cm²": {"HSE06": 9.4e-16, "DD-r²SCAN": 4.1e-15, "HISS": 4.4e-17, "r²SCAN": 8.7e-17}, "its_range_among_the_hybrids_in_decades": 2.0, "in_HSE06": {"coupling_eV_per_u½Å": 0.011, "coupling_taken_at": "O_P–Zn_Ga(-2)", "Sommerfeld_factor_at_300_K": 0.027, "coefficient_at_300_K_cm³_per_s": 1.8e-08, "cross_section_cm²": {"150 K": 1.5e-16, "450 K": 1.8e-15}, "its_activation_energy_near_300_K_eV": 0.05}}, "hole_capture": {"reaction": "O_P–Zn_Ga(-2) + h⁺ → O_P–Zn_Ga(-1)", "centre": "attractive", "energy_released_eV": {"HSE06": 1.91, "DD-r²SCAN": 1.94, "HISS": 2.21, "r²SCAN": 1.61}, "barrier_rests_on_an_extended_curve_in": "HSE06, DD-r²SCAN, HISS and r²SCAN", "barrier_on_the_curves_eV": {"r²SCAN": "0.2 to 0.3, by where the extension begins"}, "emitted_light_eV": {"HSE06": 0.7, "DD-r²SCAN": 0.7, "HISS": 0.76, "r²SCAN": 0.51}, "its_width_at_0_K_eV": {"HSE06": 0.21, "DD-r²SCAN": 0.2, "HISS": 0.22, "r²SCAN": 0.18}, "doubts_on_the_cross_section": "An attractive centre often captures much faster through its hydrogen-like states.", "direct_multiphonon_cross_section_at_300_K_cm²": {"HSE06": 7.2e-19, "DD-r²SCAN": 1.3e-19, "HISS": 2.1e-19}, "its_range_among_the_hybrids_in_decades": 0.7, "in_HSE06": {"coupling_eV_per_u½Å": 0.0037, "coupling_taken_at": "O_P–Zn_Ga(-1)", "Sommerfeld_factor_at_300_K": 14.0, "coefficient_at_300_K_cm³_per_s": 1e-11, "cross_section_cm²": {"150 K": 2.3e-20, "450 K": 6.8e-18}, "its_activation_energy_near_300_K_eV": 0.15}}, "agreement_between_methods": {"the_level_lies": {"in the gap's upper half": "HSE06, DD-r²SCAN, HISS and r²SCAN"}, "the_lower_barrier_on_the_curves_is": {"the electron's": "HSE06, DD-r²SCAN and HISS"}, "the_electron's_capture_is": {"not inverted": "HSE06, DD-r²SCAN, HISS and r²SCAN"}, "the_hole's_capture_is": {"inverted": "HSE06, DD-r²SCAN, HISS and r²SCAN"}, "range_of_λ_among_the_hybrids_as_percent_of_its_mean": 17}, "atoms_in_HSE06": {"orbital_that_takes_the_carrier": "By Löwdin's projections at x = 0.43 and one k-point, which can make like atoms differ, it has 38% on Ga3 (mostly p), 9% on Ga2 (mostly p) and 8% on O1 (mostly p), and 12% on the half of the atoms that is furthest from the defect.", "bonds_and_near_distances_that_change_most_Å_from_-1_to_-2": ["Ga3–Ga2 3.692 → 2.592", "P4–Ga2 2.368 → 2.939", "P8–Ga3 2.373 → 2.500", "Zn1–O1 2.133 → 2.035", "P6–Ga2 2.415 → 2.486", "P5–Ga2 2.396 → 2.466"], "columns": "atom | place at x = 0, in Å from the defect's middle | move to x = 1, in Å | moments at x = 0 and 1, in μB | Bader charges likewise", "nearest_atoms": ["Zn1 | -0.79 0.51 0.51 | 0.01 0.15 0.03 | 0.03 0.00 | 0.84 0.86", "O1 | 0.79 -0.51 -0.51 | 0.04 0.40 0.05 | 0.08 0.00 | -1.32 -1.32", "Ga1 | 1.67 0.52 -1.87 | 0.04 0.18 -0.02 | 0.03 0.00 | 1.22 1.24", "Ga2 | 1.67 -1.87 0.52 | -0.60 -0.11 -0.57 | 0.03 0.00 | 1.22 1.02", "P1 | 0.39 1.97 1.97 | 0.03 0.06 0.06 | 0.00 0.00 | -0.96 -0.96", "P2 | -2.29 -0.73 1.92 | 0.02 0.02 -0.03 | 0.01 0.00 | -0.96 -0.96", "P3 | -2.29 1.92 -0.73 | -0.01 0.05 0.00 | 0.01 0.00 | -0.96 -0.97", "Ga3 | -0.98 -2.05 -2.05 | 0.20 -0.22 0.20 | 0.36 0.00 | 0.76 0.63", "P4 | 3.10 -0.70 2.00 | -0.14 -0.11 -0.14 | 0.00 0.00 | -0.98 -0.92", "P5 | 3.04 -3.39 -0.74 | -0.06 0.01 -0.02 | 0.01 0.00 | -0.98 -0.96", "P6 | 0.37 -3.36 1.91 | -0.03 -0.01 -0.03 | 0.01 0.00 | -0.98 -0.96", "P7 | 0.34 -3.45 -3.45 | 0.02 -0.09 -0.05 | 0.06 0.00 | -0.97 -0.98", "P8 | -2.38 -0.75 -3.46 | 0.16 -0.08 0.16 | 0.06 0.00 | -0.97 -0.96", "P9 | -2.38 -3.46 -0.75 | -0.05 -0.09 0.02 | 0.06 0.00 | -0.97 -0.98"]}, "curves_in_HSE06": {"columns": "x | Q in u½Å | the cell's energy in eV above its own minimum, of O_P–Zn_Ga(-1) | of O_P–Zn_Ga(-2). Brackets mark a point that the curve leaves out, as one charge's electrons are changing their state there or before it, and a dash one that wasn't obtained.", "points": ["-0.83 | -7.36 | 2.625 | 3.162", "-0.64 | -5.63 | 1.424 | 1.948", "-0.44 | -3.90 | 0.629 | 1.140", "-0.26 | -2.28 | 0.196 | 0.685", "0.00 | 0.00 | 0.000 | 0.414", "0.14 | 1.26 | 0.045 | 0.377", "0.29 | 2.52 | 0.160 | 0.363", "0.43 | 3.79 | 0.313 | 0.334", "0.57 | 5.05 | 0.485 | 0.265", "0.71 | 6.31 | 0.675 | 0.160", "0.86 | 7.57 | 0.900 | 0.053", "1.00 | 8.84 | 1.184 | 0.000", "1.25 | 11.05 | (1.826) | 0.294", "1.34 | 11.88 | – | 0.630", "1.48 | 13.05 | – | 1.452", "1.60 | 14.11 | – | 2.670"]}, "host_crystal": {"primitive_cell_Å": ["2.7260 -2.7260 0.0000", "-2.7260 0.0000 -2.7260", "2.7260 2.7260 0.0000"], "supercell_matrix": [[-3, -6, -3], [-3, 0, 3], [-3, 0, -3]], "nearest_image_Å": 16.4, "means_over_directions_in_r²SCAN": {"optical_permittivity": 9.38, "static_permittivity": 11.4, "mean_longitudinal_optical_phonon_meV": 49}, "masses_of_one_band_and_valley_in_HSE06": {"electron": {"density_of_states": 0.38, "harmonic_mean": 0.3}, "hole": {"density_of_states": 0.66, "harmonic_mean": 0.23}}}, "notes_on_the_results": {"notes_with_values_in_HSE06_unless_they_name_another_method": ["O_P–Zn_Ga(-1) is never the lowest charge (a negative U), by at least 0.05 eV: 0 and -2 are equal at 1.97 eV from the valence band's edge.", "In the search for starts this pair at -2 lay above its separated parts at every Fermi level, so there it isn't bound, and would last only while they can't move.", "In HSE06, DD-r²SCAN, HISS and r²SCAN an atom moves by over 0.6 Å, so one straight vibration describes the change only roughly.", "In this host bonds that should be equal can come out slightly unequal. "]}, "run_times": ["HSE06 relaxation and search for lower electronic states in our DFT code (216 atoms): 52 s on one H100.", "HSE06 relaxation and search for lower electronic states in our DFT code, 2 runs (216 atoms): 47 to 60 s each on one H200.", "HSE06 in our DFT code: both charges' relaxations, the points of both curves, and the searches for lower electronic states (216 atoms): 446 s on one H200.", "HSE06 relaxation of the perfect supercell, and band edges in the primitive cell, in our DFT code (216 atoms): 17 s on one H100.", "HSE06 electron–phonon couplings with the band edges in our DFT code (216 atoms): 608 s on one H200.", "DD-r²SCAN in our DFT code: both charges' relaxations, the points of both curves, and the searches for lower electronic states (216 atoms): 541 s on one H200.", "DD-r²SCAN relaxation of the perfect supercell, and band edges in the primitive cell, in our DFT code (216 atoms): 19 s on one H200.", "HISS in our DFT code: both charges' relaxations, the points of both curves, and the searches for lower electronic states (216 atoms): 518 s on one H200.", "HISS relaxation of the perfect supercell, and band edges in the primitive cell, in our DFT code (216 atoms): 28 s on one H200.", "r²SCAN in our DFT code: both charges' relaxations, the points of both curves, and the searches for lower electronic states (216 atoms): 2,069 s on 32 vCPUs (AMD EPYC).", "r²SCAN relaxation of the perfect supercell, and band edges in the primitive cell, in our DFT code (216 atoms): 44 s on 32 vCPUs (AMD EPYC)."]}